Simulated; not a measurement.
{"formula": "CaCrO4", "space_group": "I4_1/a", "property": "electric field gradients and quadrupole couplings", "method": {"name": "r²SCAN", "program": "dft", "known_error": "In our tests on 74 crystals, 83 quadrupole couplings of various elements lay typically 10% from the measured ones, and within 25% four times in five, though small ones can be far off."}, "notes": ["The gradients are for atoms at rest. Vzz is the tensor's principal value of largest size. A coupling is the size of eQVzz/h, for the isotope's tabulated quadrupole moment Q (Stone, IAEA, INDC(NDS)-0833, 2021).", "The remaining notes are on the crystal's structure and ground state.", "The gap in r²SCAN is typically 20 to 30% too narrow, by our tests."], "values": {"sites": {"Ca": {"Vzz_1e21_V_per_m2": -1.31, "asymmetry": 0.0, "isotope": "43Ca", "quadrupole_coupling_size_MHz": 1.29, "highest_NQR_line_MHz": 0.277}, "Cr": {"Vzz_1e21_V_per_m2": 2.89, "asymmetry": 0.0, "isotope": "53Cr", "quadrupole_coupling_size_MHz": 10.5, "highest_NQR_line_MHz": 5.23}, "O": {"Vzz_1e21_V_per_m2": 4.09, "asymmetry": 0.34, "Vzz_axis": "towards a neighbouring Cr", "isotope": "17O", "quadrupole_coupling_size_MHz": 2.53, "highest_NQR_line_MHz": 0.743}}}, "measured": ["Measured on CaCrO4 (I41/amd): quadrupole coupling 0.96 MHz (for Ca, for ⁴³Ca, by solid-state nuclear magnetic resonance, on a powder).", "Measured on CaCrO4 (I41/amd): quadrupole coupling 4.55 MHz (for Cr, for ⁵³Cr, at 295 K, by nuclear magnetic resonance)."], "structure": {"origin_choice": 2, "cell": {"a": 5.034, "c": 11.662}, "sites": [["Ca", "4a", 0, 0.25, 0.125], ["Cr", "4b", 0, 0.25, 0.625], ["O", "16f", 0.1232, 0.0064, 0.7025]], "relaxed_in": "r²SCAN", "starting_structure": "a calculated one from the Open Quantum Materials Database"}, "ground_state": {"method": "r²SCAN", "program": "dft", "energy_above_hull_meV_per_atom": 27, "magnetic_order": "none"}, "notes_on_the_results": {"notes": ["By Löwdin's projections, O's p orbital along the axis of Vzz holds 1.50 electrons, and the two across it 1.63 each on average. These counts move charge from anions to cations, so they compare only between sites with like neighbours, and to about 0.03 electron. In our tests an imbalance of under 0.2 electron followed the gradient poorly.", "The remaining notes are on the crystal's structure and ground state.", "The crystal lies 27 meV per atom above another structure of this formula, a measured one (COD 1010939) in space group I4_1/amd."]}, "run_times": {"this_property": ["r²SCAN single point with electric field gradients (12 atoms, 256 k-points): 10 s on 4 vCPUs (AMD EPYC).", "r²SCAN single point (12 atoms, 256 k-points): 14 s on 4 vCPUs (AMD EPYC).", "Together these used 96 vCPU-seconds."]}}